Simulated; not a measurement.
{"formula": "Sr7Cu44As23", "space_group": "Fm-3m", "property": "relaxed structure and formation energy", "method": {"name": "r²SCAN", "program": "dft", "known_error": "On compounds other than oxides and halides in our tests, it missed measured formation enthalpies by 0.06 eV per atom and volumes by 1.6% on average. Its competing phases and elements may have used any of our builds. Put on one zero, their energies agreed within 0.13 meV per atom in nine of ten, but about one magnetic run in fifty ended in another state."}, "notes": ["A learned potential took the relaxation's first steps, and DFT finished it. No distortion of lower symmetry was looked for, except any that an order of spins or orbitals brings, so the crystal may be unstable against one.", "The hull is built from a list of measured and predicted phases of these elements, in the same method. Most of those were relaxed by a learned potential and then loosely by DFT, which in a few left the potential's cell as it was.", "In our tests the cohesive energies of 22 transition metals missed by 0.4 eV per atom on average, and a compound carries its elements' errors in proportion.", "The states at the Fermi level are averaged over about 0.1 eV.", "A label such as Sr1 counts that element's sites, in the structure's order.", "The formation energy is relative to fcc Sr (ferromagnetic in r²SCAN, unlike the real metal; the moments lower that metal by about 8 meV per Sr atom), fcc Cu and black As (not its usual form).", "Our list of phases has no other structure of this formula, so none was compared."], "structure": {"cell": {"a": 16.662}, "sites": [["Sr", "4a", 0, 0, 0], ["Sr", "24e", 0.245, 0, 0], ["Cu", "32f", 0.4109, 0.4109, 0.4109], ["Cu", "48h", 0, 0.1819, 0.1819], ["Cu", "96k", 0.1373, 0.1373, 0.2546], ["As", "4b", 0.5, 0.5, 0.5], ["As", "8c", 0.25, 0.25, 0.25], ["As", "32f", 0.1113, 0.1113, 0.1113], ["As", "48i", 0.5, 0.1724, 0.1724]], "relaxed_in": "r²SCAN", "before_relaxation": {"source": "a measured one from the Crystallography Open Database", "space_group": "Fm-3m", "cell": {"a": 16.747}, "sites": [["Sr", "4a", 0, 0, 0], ["Sr", "24e", 0.2436, 0, 0], ["Cu", "32f", 0.4121, 0.4121, 0.4121], ["Cu", "48h", 0, 0.1821, 0.1821], ["Cu", "96k", 0.1369, 0.1369, 0.2544], ["As", "4b", 0.5, 0.5, 0.5], ["As", "8c", 0.25, 0.25, 0.25], ["As", "32f", 0.1108, 0.1108, 0.1108], ["As", "48i", 0.5, 0.1719, 0.1719]]}}, "values": {"formation_energy_eV_per_atom": -0.287, "energy_above_hull_meV_per_atom": 7, "cohesive_energy_eV_per_atom": 3.66, "band_gap_eV": 0.0, "states_at_fermi_level_per_eV_per_atom": 0.34, "unenhanced_sommerfeld_coefficient_mJ_per_K2_per_mol_of_atoms": 0.8, "density_g_per_cm3": 7.37, "volume_Å3_per_atom": 15.63, "magnetic_order": "none", "dimensions_of_bonding": 3, "is_polar": false, "nearest_neighbours_Å": {"Cu–As": 2.43, "Sr–As": 3.18}, "neighbours": {"Sr1": "8 As at 3.21 Å [SrAs₈ cube]", "Sr2": "8 As (4 at 3.18 and 4 at 3.44 Å) and 8 Cu (4 at 3.21 and 4 at 3.24 Å) [SrAs₈ square antiprism]", "Cu1": "4 As (3 at 2.46 and 1 at 2.57 Å) and 6 Cu (3 at 2.84 and 3 at 2.97 Å) [CuAs₄ tetrahedron]", "Cu2": "4 As (2 at 2.43 and 2 at 2.49 Å) and 4 Cu at 2.69 Å [CuAs₄ tetrahedron, angles 96 to 116°]", "Cu3": "4 As (1 at 2.47 and 3 at 2.66 Å) and 7 Cu at 2.55 to 2.84 Å [CuAs₄ tetrahedron, angles 100 to 118°]", "As1": "8 Cu at 2.57 Å [AsCu₈ cube]", "As2": "12 Cu at 2.66 Å [AsCu₁₂ cuboctahedron]", "As3": "6 Cu (3 at 2.47 and 3 at 2.49 Å) and 4 Sr (1 at 3.21 and 3 at 3.44 Å)", "As4": "8 Cu (2 at 2.43, 2 at 2.46 and 4 at 2.66 Å) and 2 Sr at 3.18 Å"}, "lowest_mixture_of_other_formulas": [{"formula": "SrCu8As4", "space_group": "I4/m", "share_of_atoms": 0.79, "formation_energy_eV_per_atom": -0.242, "structure_is_by_analogy": true}, {"formula": "SrCu2As2", "space_group": "P4/nmm", "share_of_atoms": 0.169, "formation_energy_eV_per_atom": -0.609, "structure_is_by_analogy": true}, {"formula": "Cu", "share_of_atoms": 0.041}], "energy_above_that_mixture_meV_per_atom": 7}, "measured": ["Measured at 295 K: a = 16.747 Å (Charkin et al., Inorganic Chemistry, 2014; COD 4341171). The relaxed volume is 1.5% smaller. In the measured cell, the relaxed fractional coordinates put every atom within 0.04 Å of its measured place.", "Measured: volume 15.87 Å³/atom (295 K, diffraction)."], "notes_on_the_results": {"notes": ["Through its 8 As, Sr1 shares faces with 6 Sr, edges with 12 Cu, and corners with 24 Cu. Through its 8 As, Sr2 shares faces with 1 Sr and 8 Cu, edges with 4 Sr and 4 Cu, and corners with 4 Sr and 24 Cu. Through its 4 As, Cu1 shares edges with 3 Sr and 6 Cu, and corners with 16 Cu (Cu–As–Cu 109 to 180°). Through its 4 As, Cu2 shares faces with 2 Sr, edges with 1 Sr and 5 Cu, and corners with 4 Sr and 14 Cu (Cu–As–Cu 101 to 127°). Through its 4 As, Cu3 shares a face with 1 Sr, edges with 7 Cu, and corners with 5 Sr and 16 Cu (Cu–As–Cu 90 to 177°).", "The relaxed crystal is itself among the listed phases, one from the Materials Project, and the Materials Project or the COD lists a sample in its space group.", "No lower state came from starting with parallel spins."]}, "run_times": {"relaxation_and_ground_state": ["The learned potential PET-MAD, first guess at the structure, which DFT may not use (74 atoms): 12 s on 4 vCPUs (AMD EPYC).", "r²SCAN single point, 4 runs (74 atoms): from 38 s (3×3×3 k-mesh, light settings) to 2.4 min (3×3×3 k-mesh, spin-polarised, light settings) on 4 vCPUs (Intel Xeon), summing to 6.6 min.", "r²SCAN single point (74 atoms, 5×5×5 k-mesh): 5 s on one H100 GPU.", "r²SCAN relaxation (74 atoms, 4×4×4 k-mesh, 4 steps): 32 s on 16 vCPUs (AMD EPYC).", "r²SCAN single point with band energies (74 atoms, 4×4×4 k-mesh, bands at 20 k-points): 52 s on 16 vCPUs (AMD EPYC).", "Together these used 50 vCPU-minutes and 5 s of an H100."]}}